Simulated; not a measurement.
{"formula": "RbTlThBr6", "space_group": "P-31c", "property": "orbital make-up of the electronic states", "method": {"name": "r²SCAN+rVV10, with Löwdin's projections of the states", "program": "our DFT code", "known_error": "In our tests on 61 crystals, our DFT code and VASP agreed within 0.05 eV on a centre and 1 point on a share nine times in ten, but another choice of orbitals often changes a share by 10 to 60% of itself, and typically moves a centre by 0.1 eV, or by 0.3 for an early metal's d and 0.7 for a metal's p."}, "notes": ["Our DFT code projects the states on free atoms' orbitals, made orthogonal by Löwdin's method, and our own script averages over energy, so counts and shares are approximate.", "A shell's centre is the mean energy of the middle 80% of its filled states, over all its element's atoms, and its marks are the means around their 10% and 90% points. Its count includes its share of the bonds, so a formally empty shell has one too.", "Energies are from the valence-band top, and states are counted down to −12 eV, or −17 for Rb 4p, Tl 6s, Tl 6p, Th 6d and Br 4p. A shell may have gaps between its marks, so its centre is a mean and needn't be a level. Weight in a distant band can pull a mark far out, and the centre too.", "The shares of the highest filled and the lowest empty state are means over any states that are degenerate with them. Those within 0.3 eV can differ, since a flatter band nearby can outweigh that state.", "In reality the 5f states of Th are much changed by spin–orbit coupling and by correlation, which are left out, so their figures are only a rough guide.", "The rest of the states lies in shells that aren't named, such as most elements' outer s, or in no orbital, as between the atoms. Most metals' empty p shells aren't projected on, so their neighbours' counts and shares take in part of that weight.", "The d shell of Th is wide enough to take in part of the neighbours' states, so its weight in the filled states can be too high.", "The f shell of Th is empty in the free atom, so its count is mixed in from other states, and its weight in the filled states depends much on the projection.", "r²SCAN puts the empty f levels of Th too low, so their share of the lowest empty states can be too high.", "The remaining notes are on the crystal's structure and ground state.", "Without spin–orbit coupling, the gap in r²SCAN+rVV10 of a halide of Tl or Pb is typically about 10% too narrow.", "With spin–orbit coupling a gap in r²SCAN+rVV10 is usually too narrow, so it needn't be nearer the real one than the gap without."], "values": {"filled_shells": {"Rb 4p": {"electrons_per_atom": 6.0, "centre_eV": -9.36, "lower_mark_eV": -9.4, "upper_mark_eV": -9.3}, "Tl 6s": {"electrons_per_atom": 2.0, "centre_eV": -3.29, "lower_mark_eV": -4.3, "upper_mark_eV": -0.4}, "Tl 6p": {"electrons_per_atom": 0.7, "centre_eV": null, "lower_mark_eV": null, "upper_mark_eV": -1.2}, "Th 6d": {"electrons_per_atom": 2.1, "centre_eV": null, "lower_mark_eV": null, "upper_mark_eV": -1.5}, "Th 5f": {"electrons_per_atom": 0.6, "centre_eV": -1.13, "lower_mark_eV": -1.7, "upper_mark_eV": -0.5}, "Br 4p": {"electrons_per_atom": 5.4, "centre_eV": -1.44, "lower_mark_eV": -2.5, "upper_mark_eV": -0.6}}, "shares_within_0.3_eV_of_the_valence_band_top_percent": {"Br 4p": 75, "Tl 6s": 20, "Th 5f": 2, "Th 6d": 1, "the rest": 1}, "shares_within_0.3_eV_of_the_conduction_band_bottom_percent": {"Th 5f": 87, "Tl 6p": 6, "Th 6d": 3, "Br 4p": 2, "the rest": 2}, "shares_of_the_highest_filled_state_percent": {"Br 4p": 72, "Tl 6s": 24, "Th 5f": 2, "the rest": 1}, "shares_of_the_lowest_empty_state_percent": {"Th 5f": 45, "Tl 6p": 35, "Th 6d": 12, "the rest": 8}}, "structure": {"cell": {"a": 8.256, "c": 12.352}, "sites": [["Rb", "2c", "1/3", "2/3", 0.25], ["Tl", "2b", 0, 0, 0], ["Th", "2d", "2/3", "1/3", 0.25], ["Br", "12i", 0.0521, 0.3807, 0.6194]], "relaxed_in": "r²SCAN+rVV10", "starting_structure": "a calculated one from the Alexandria database"}, "ground_state": {"method": "r²SCAN+rVV10", "program": "our DFT code", "energy_above_hull_meV_per_atom": 67, "magnetic_order": "none"}, "notes_on_the_results": {"notes": ["Part of Tl 6p lies far down, among the s bands, which pull its lower mark down to −13.5 eV, and can pull its centre too, which comes out at −3.87 eV, so neither is given as a value.", "Part of Th 6d lies far down, among the s bands, which pull its lower mark down to −13.7 eV, and can pull its centre too, which comes out at −3.39 eV, so neither is given as a value.", "The highest energy at which Rb 4p holds most of the states is −9.33 eV, and the next band begins 5.00 eV above that.", "These states are calculated without spin–orbit coupling, which would split Br 4p, Rb 4p, Th 5f, Th 6d and Tl 6p."]}, "run_times": {"this_property": ["Our DFT code, r²SCAN+rVV10 single point with density of states (18 atoms, 48 k-points, 320-point k-mesh for the density of states): 49 s on 16 vCPUs (Intel Xeon)."]}}